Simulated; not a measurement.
{"material": "amorphous Si₅₄H₄₆ at 1.643 g/cm³", "family": "covalent amorphous films", "design": {"base": "Si", "second": "H", "second_percent": 46, "third": null, "third_percent": 0, "fourth": null, "fourth_percent": 0, "packing": 80}, "nominal_atomic_percent": {"H": 46.0, "Si": 54.0}, "method": "One cell of this glass, which learned potentials quenched from the melt and DFT then relaxed. One cell's values scatter about the glass's. Springs hindered gas molecules from forming while it was hot, and where there is Si they also hinder any O from bonding to C or H. The density is an input. So fast a quench leaves far more dangling bonds than a real film has, and the composition may really crystallise or unmix. VASP then calculated the cells in r²SCAN+rVV10 at one k-point, without spin. A cell counts as relaxed if no force is over 0.15 eV/Å. A learned potential proposes how the ions follow a strain or a field, and directions in which it slides are pinned. That can leave one cell's modulus a fifth too high. The moduli are Voigt's averages, an upper bound. Neighbours are counted within 0.4 Å of the sum of their covalent radii but not across four-membered rings, and their means are over the atoms other than hydrogen. The mean bond length averages each kind of bond's median, and leaves out bonds to hydrogen. The formation energy is from the elements' crystals and molecules, whose runs had their own cutoff and k-meshes, with no correction. The electrons' responses are plain r²SCAN's. The spectrum is of independent electrons on a finer mesh, with the empty bands raised by HSE06's shift. The index is at 633 nm, from ε∞ in a finite field, with that spectrum's dispersion. A defect's absorption can pull a cell's index below √ε∞.", "check_against_measurements": {"summary": "Against measurements on deposited films, at their measured densities, this method's mean error, and its root-mean-square error in a change, were: Young's modulus 15% high and 31% (9 cases, and 4 with no value); index 31% high and 76% (10 cases, and 7 with no value); dielectric constant κ 4% low and 23% (13 cases, and 1 with no value). Over amorphous materials of all sorts, they were 1% high and 2% for 50 bond lengths, and 1% high and 13% for 53 coordination numbers. The index did no better than predicting no change. No formation energy or thermal conductivity was compared.", "properties": {"Young's modulus": {"bar": "missed, with an error in a change of 31%, against a bar of 22% and 143% for predicting no change", "least_change_taken_as_resolved": "37%"}, "dielectric constant κ": {"bar": "missed, with an error in a change of 23%, against a bar of 15% and 40% for predicting no change", "least_change_taken_as_resolved": "27%"}, "mean bond length": {"bar": "missed, with an error in a change of 2.7% among films, against a bar of 2% and 22% for predicting no change", "least_change_taken_as_resolved": "4%"}, "mean coordination number": {"bar": "missed, with an error in a change of 13% (15% among films), against a bar of 10% and 69% for predicting no change", "least_change_taken_as_resolved": "17%"}}, "failed": {"refractive index": "an error in a change of 76%, against a bar of 3.5% and 18% for predicting no change"}}, "atoms_in_the_cell": {"H": 68, "Si": 80}, "density_g_per_cm3": 1.643, "youngs_modulus_gpa": 36.566, "mean_coordination": 3.975, "mean_bond_length_angstrom": 2.354, "formation_energy_ev_per_atom": 0.141, "pressure_gpa": -0.329, "bulk_modulus_gpa": 23.8, "shear_modulus_gpa": 14.698, "failures": [], "structure_from_the_learned_potential": {"cubic_cell_side_angstrom": 13.276, "positions_angstrom": {"H": [[10.397, 11.23, 3.125], [8.827, 10.153, 0.474], [6.129, 2.442, 0.648], [10.323, 11.663, 9.953], [6.442, 6.398, 2.572], [12.771, 0.389, 2.317], [4.502, 6.016, 1.257], [10.526, 4.317, 11.54], [3.826, 11.902, 11.6], [9.959, 2.383, 3.905], [9.608, 12.847, 1.483], [6.259, 4.993, 12.468], [4.57, 1.247, 2.028], [9.532, 0.081, 4.393], [1.474, 6.951, 5.036], [10.385, 7.628, 6.709], [6.032, 11.453, 11.224], [0.124, 4.639, 1.718], [3.771, 9.11, 6.295], [11.169, 4.909, 0.426], [9.12, 6.758, 13.115], [0.385, 3.322, 10.685], [7.685, 3.212, 12.436], [8.899, 8.845, 11.923], [7.085, 7.644, 7.358], [7.403, 0.934, 6.124], [12.781, 5.888, 3.637], [4.995, 3.621, 2.389], [7.105, 10.776, 1.951], [12.545, 6.634, 6.497], [12.271, 1.581, 9.282], [0.852, 11.49, 4.713], [11.055, 9.841, 7.127], [11.949, 4.401, 6.586], [6.168, 12.272, 2.896], [10.659, 1.467, 0.456], [6.308, 0.315, 4.807], [7.221, 7.337, 12.91], [4.187, 0.873, 11.375], [10.672, 5.791, 5.222], [0.451, 4.59, 9.111], [5.951, 9.738, 6.165], [1.928, 6.031, 2.859], [0.233, 9.615, 6.369], [7.965, 4.565, 3.469], [10.453, 6.272, 2.085], [8.465, 1.678, 1.41], [6.192, 5.849, 6.309], [0.51, 2.1, 1.411], [11.41, 7.976, 8.67], [7.888, 10.696, 10.227], [7.283, 2.314, 4.047], [8.544, 7.797, 5.018], [8.701, 3.582, 5.543], [4.706, 10.713, 2.185], [7.875, 8.664, 2.918], [12.38, 10.617, 2.134], [10.796, 11.865, 12.716], [11.271, 4.229, 2.777], [2.408, 12.024, 0.518], [10.718, 5.721, 8.837], [0.042, 8.737, 3.93], [5.585, 12.808, 13.137], [5.027, 8.324, 4.644], [10.01, 8.529, 1.506], [8.94, 4.725, 7.584], [5.695, 0.223, 9.844], [9.786, 9.601, 9.334]], "Si": [[9.36, 0.773, 0.649], [9.392, 1.268, 8.437], [5.801, 4.486, 5.83], [12.698, 4.544, 3.019], [8.445, 11.38, 7.112], [1.204, 3.709, 8.179], [11.132, 1.445, 6.838], [7.758, 2.397, 11.189], [9.946, 13.085, 10.173], [1.16, 10.034, 7.468], [7.6, 0.247, 7.42], [4.844, 2.551, 1.379], [3.873, 1.264, 7.539], [2.725, 0.627, 5.493], [3.306, 10.479, 6.662], [6.648, 12.043, 12.43], [0.006, 0.446, 11.916], [12.739, 7.965, 0.386], [12.204, 12.676, 6.924], [5.516, 13.072, 8.431], [2.638, 2.654, 4.293], [1.008, 2.088, 0.016], [6.025, 5.25, 11.015], [3.311, 6.95, 8.879], [0.078, 11.757, 8.694], [4.053, 8.166, 3.531], [2.106, 10.653, 1.035], [7.101, 8.093, 8.779], [7.944, 6.395, 10.165], [12.774, 3.165, 6.585], [11.556, 1.43, 10.589], [5.954, 12.234, 4.356], [2.622, 8.988, 12.768], [8.378, 9.066, 4.254], [8.395, 10.009, 9.015], [3.167, 4.904, 7.562], [1.638, 7.102, 0.421], [9.32, 7.429, 11.805], [3.446, 10.387, 2.925], [9.697, 2.932, 10.031], [12.418, 8.191, 9.742], [6.224, 8.32, 0.115], [12.657, 10.425, 10.477], [3.855, 2.277, 10.992], [11.86, 8.447, 3.985], [1.395, 8.307, 9.055], [3.705, 11.865, 4.786], [10.519, 1.184, 4.576], [2.319, 5.219, 12.501], [2.562, 6.481, 4.138], [12.245, 11.633, 12.445], [3.911, 6.265, 11.046], [4.935, 8.751, 9.384], [0.335, 2.896, 4.354], [4.598, 8.398, 11.732], [9.422, 5.004, 8.963], [10.417, 10.218, 4.213], [11.082, 7.611, 1.976], [2.986, 11.63, 10.405], [4.423, 10.984, 8.653], [3.15, 3.064, 13.108], [0.37, 3.936, 12.035], [10.632, 11.049, 6.363], [7.36, 10.331, 0.571], [7.036, 10.495, 5.484], [1.624, 9.797, 10.842], [5.819, 3.165, 10.031], [0.563, 12.846, 5.266], [8.366, 0.243, 11.868], [7.578, 3.662, 4.583], [13.088, 10.281, 0.866], [11.622, 5.003, 12.293], [1.34, 13.228, 10.01], [5.317, 7.094, 1.885], [11.326, 7.013, 5.747], [12.662, 0.848, 3.729], [5.016, 3.369, 7.765], [11.651, 7.24, 11.701], [3.54, 4.627, 5.226], [2.32, 1.885, 9.203]]}}, "structure_relaxed_by_dft": {"cubic_cell_side_angstrom": 13.276, "positions_angstrom": {"H": [[10.374, 11.187, 3.132], [8.826, 10.146, 0.443], [6.146, 2.52, 0.438], [10.351, 11.678, 9.975], [6.356, 6.312, 2.472], [12.812, 0.341, 2.31], [4.351, 6.127, 1.173], [10.464, 4.319, 11.684], [3.83, 11.838, 11.617], [9.971, 2.321, 3.86], [9.685, 12.896, 1.475], [6.217, 4.994, 12.504], [4.788, 1.243, 1.951], [9.543, 0.017, 4.414], [1.541, 7.014, 5.096], [10.345, 7.661, 6.743], [6.014, 11.455, 11.213], [0.169, 4.679, 1.759], [3.754, 9.086, 6.289], [11.291, 5.0, 0.509], [9.127, 6.763, 13.155], [0.313, 3.327, 10.63], [7.729, 3.265, 12.391], [8.941, 8.877, 11.938], [7.133, 7.622, 7.381], [7.379, 1.006, 6.144], [12.756, 5.852, 3.714], [5.159, 3.639, 2.328], [7.093, 10.754, 1.956], [12.531, 6.65, 6.584], [12.289, 1.561, 9.251], [0.908, 11.464, 4.734], [11.038, 9.845, 7.157], [11.984, 4.399, 6.558], [6.22, 12.26, 2.922], [10.643, 1.568, 0.42], [6.321, 0.24, 4.905], [7.211, 7.346, 12.857], [4.178, 0.859, 11.372], [10.654, 5.787, 5.283], [0.435, 4.611, 9.072], [5.956, 9.709, 6.256], [1.932, 6.224, 2.844], [0.185, 9.614, 6.398], [8.063, 4.523, 3.531], [10.402, 6.277, 2.136], [8.446, 1.686, 1.415], [6.181, 5.83, 6.285], [0.421, 2.144, 1.393], [11.387, 7.951, 8.689], [7.868, 10.713, 10.26], [7.261, 2.284, 4.002], [8.544, 7.744, 5.047], [8.693, 3.429, 5.596], [4.693, 10.75, 2.117], [7.828, 8.64, 2.948], [12.338, 10.638, 2.163], [10.758, 11.874, 12.692], [11.286, 4.197, 2.75], [2.371, 12.02, 0.504], [10.709, 5.737, 8.809], [0.046, 8.741, 3.951], [5.591, 12.836, 13.145], [5.15, 8.391, 4.588], [10.014, 8.575, 1.565], [8.859, 4.753, 7.621], [5.688, 0.221, 9.866], [9.786, 9.622, 9.348]], "Si": [[9.372, 0.814, 0.641], [9.419, 1.233, 8.408], [5.803, 4.46, 5.809], [12.706, 4.523, 3.044], [8.428, 11.404, 7.127], [1.189, 3.697, 8.164], [11.147, 1.432, 6.811], [7.766, 2.411, 11.166], [9.946, 13.091, 10.178], [1.147, 10.034, 7.467], [7.581, 0.282, 7.421], [4.942, 2.576, 1.313], [3.865, 1.261, 7.532], [2.733, 0.653, 5.48], [3.283, 10.463, 6.642], [6.637, 12.059, 12.416], [13.275, 0.438, 11.917], [12.667, 7.989, 0.414], [12.216, 12.663, 6.917], [5.512, 13.082, 8.445], [2.669, 2.628, 4.155], [0.982, 2.092, 0.022], [6.022, 5.252, 11.042], [3.297, 6.926, 8.839], [0.074, 11.754, 8.709], [4.11, 8.213, 3.534], [2.068, 10.659, 1.053], [7.117, 8.095, 8.797], [7.953, 6.4, 10.209], [12.787, 3.143, 6.555], [11.565, 1.433, 10.562], [5.961, 12.184, 4.379], [2.619, 9.006, 12.774], [8.362, 9.015, 4.286], [8.386, 10.034, 9.041], [3.146, 4.888, 7.509], [1.553, 7.087, 0.296], [9.326, 7.445, 11.844], [3.461, 10.412, 2.91], [9.705, 2.911, 9.99], [12.42, 8.181, 9.733], [6.226, 8.336, 0.079], [12.646, 10.417, 10.49], [3.846, 2.269, 10.994], [11.865, 8.431, 4.04], [1.395, 8.288, 9.037], [3.699, 11.866, 4.784], [10.529, 1.13, 4.555], [2.331, 5.169, 12.452], [2.607, 6.538, 4.164], [12.214, 11.633, 12.446], [3.892, 6.261, 11.017], [4.923, 8.744, 9.352], [0.361, 2.848, 4.342], [4.588, 8.401, 11.701], [9.418, 5.009, 8.98], [10.397, 10.195, 4.241], [11.05, 7.608, 2.034], [2.993, 11.614, 10.408], [4.41, 10.983, 8.628], [3.143, 3.039, 13.131], [0.347, 3.912, 11.992], [10.617, 11.053, 6.383], [7.358, 10.344, 0.559], [7.026, 10.446, 5.526], [1.613, 9.78, 10.82], [5.812, 3.175, 10.029], [0.604, 12.823, 5.284], [8.359, 0.261, 11.863], [7.599, 3.6, 4.604], [13.044, 10.296, 0.897], [11.62, 5.0, 12.34], [1.35, 13.222, 10.02], [5.271, 7.111, 1.826], [11.308, 7.012, 5.816], [12.68, 0.794, 3.725], [5.004, 3.362, 7.752], [11.658, 7.23, 11.694], [3.536, 4.598, 5.172], [2.316, 1.889, 9.203]]}}, "run_times": ["melt and quenches on learned NEPs in LAMMPS, and an anneal on PET-MAD-S 1.6, 6 runs (147 to 148 atoms): 6,766 to 7,175 s each on 4 vCPUs (AMD EPYC).", "r²SCAN+rVV10 relaxation in VASP, 6 runs (147 to 148 atoms): 371 to 2,875 s each on 16 vCPUs (AMD EPYC, Intel Xeon).", "r²SCAN response to a field in VASP, with no result, 2 runs: 110 to 171 s each on 16 vCPUs (AMD EPYC).", "r²SCAN+rVV10 elastic constants in VASP, 6 runs (147 to 148 atoms): 719 to 2,923 s each on 16 vCPUs (AMD EPYC, Intel Xeon).", "HSE06 levels in VASP, 4 runs (147 to 148 atoms): 98 to 131 s each on 16 vCPUs (AMD EPYC).", "r²SCAN optical spectrum in VASP, 4 runs (147 to 148 atoms): 444 to 613 s each on 16 vCPUs (AMD EPYC).", "r²SCAN response to a field in VASP, 2 runs (147 to 148 atoms): 1,126 to 1,496 s each on 16 vCPUs (AMD EPYC).", "r²SCAN+rVV10 force constants in VASP, 2 runs (147 to 148 atoms): 491 to 1,116 s each on 16 vCPUs (AMD EPYC)."]}